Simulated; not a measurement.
{"formula": "TlMgVO4", "space_group": "F-43m", "property": "relaxed structure and formation energy", "method": {"name": "r²SCAN", "program": "our DFT code", "known_error": "On oxides and halides in our tests, it missed measured formation enthalpies by 0.07 eV per atom and volumes by 1% on average. Its competing phases and elements may have used any of our builds. Put on one zero, their energies agreed within 0.13 meV per atom in nine of ten, but about one magnetic run in fifty ended in another state."}, "notes": ["A learned potential took the relaxation's first steps, and DFT finished it. No distortion of lower symmetry was looked for, except any that an order of spins or orbitals brings, so the crystal may be unstable against one.", "The values with spin–orbit coupling rest on a further run, with no atom moved. All the others leave it out. In our tests on six compounds, our DFT code and VASP differed by 0.01 eV per atom on average in the coupling's effect on the formation energy.", "The hull is built from a list of measured and predicted phases of these elements, in the same method. Most of those were relaxed by a learned potential and then loosely by DFT, which in a few left the potential's cell as it was.", "In our tests the cohesive energies of 22 transition metals missed by 0.4 eV per atom on average, and a compound carries its elements' errors in proportion.", "Without spin–orbit coupling, which lowers free atoms of Tl, Pb, Bi and Po, the cohesive energy is too high.", "The formation energy is relative to hcp Tl, hcp Mg, bcc V and O₂ molecules.", "Our list of phases has no other structure of this formula, so none was compared.", "In our tests on thirteen oxides of pentavalent V, the gap in r²SCAN was from 13% narrower than the measured one to 30% wider, and more often wider.", "With spin–orbit coupling a gap in r²SCAN is usually too narrow, so it needn't be nearer the real one than the gap without."], "structure": {"cell": {"a": 8.308}, "sites": [["Tl", "4a", 0, 0, 0], ["Mg", "4c", 0.25, 0.25, 0.25], ["V", "4b", 0.5, 0.5, 0.5], ["O", "16e", 0.3818, 0.3818, 0.3818]], "relaxed_in": "r²SCAN", "before_relaxation": {"source": "a calculated one from the Alexandria database", "space_group": "F-43m", "cell": {"a": 8.44}, "sites": [["Tl", "4a", 0, 0, 0], ["Mg", "4c", 0.25, 0.25, 0.25], ["V", "4b", 0.5, 0.5, 0.5], ["O", "16e", 0.3814, 0.3814, 0.3814]]}}, "values": {"formation_energy_eV_per_atom": -2.305, "energy_above_hull_meV_per_atom": 94, "cohesive_energy_eV_per_atom": 5.14, "band_gap_eV": 3.94, "gap_is_direct": false, "least_direct_gap_eV": 4.07, "density_g_per_cm3": 3.98, "volume_Å3_per_atom": 20.48, "magnetic_order": "none", "formation_energy_with_spin_orbit_eV_per_atom": -2.276, "band_gap_with_spin_orbit_eV": 3.48, "least_direct_gap_with_spin_orbit_eV": 3.49, "dimensions_of_bonding": 3, "is_polar": false, "nearest_neighbours_Å": {"V–O": 1.7, "Mg–O": 1.9, "Tl–O": 3.46}, "neighbours": {"Tl": "12 O at 3.46 Å", "Mg": "4 O at 1.90 Å [MgO₄ tetrahedron]", "V": "4 O at 1.70 Å [VO₄ tetrahedron]", "O": "1 V at 1.70 Å, 1 Mg at 1.90 Å and 3 Tl at 3.46 Å"}, "shortest_distances_of_other_pairs_Å": {"Tl–Mg": 3.6, "Mg–V": 3.6}, "lowest_mixture_of_other_formulas": [{"formula": "Mg3V2O8", "space_group": "Cmce", "share_of_atoms": 0.619, "formation_energy_eV_per_atom": -2.839, "structure_is_from": "the Materials Project"}, {"formula": "Tl3VO4", "space_group": "P6_3", "share_of_atoms": 0.381, "formation_energy_eV_per_atom": -1.685, "structure_is_from": "our own calculations"}], "energy_above_that_mixture_meV_per_atom": 94}, "notes_on_the_results": {"notes": ["Through its 12 O, Tl shares faces with 4 Mg, and edges with 12 Tl and 6 V. Through its 4 O, Mg shares faces with 4 Tl, and corners with 4 V. Through its 4 O, V shares edges with 6 Tl, and corners with 4 Mg.", "No moments survive from a start with parallel spins.", "The band gap is indirect, from L to a point near k = (0.55, 0, 0). The least direct gap lies at L. Here k is in the reciprocal axes of the conventional cell."]}, "run_times": {"relaxation_and_ground_state": ["The learned potential PET-OMat, first guess at the structure, which DFT may not use (7 atoms): 10 s on 4 vCPUs (AMD EPYC).", "Our DFT code, r²SCAN single point, 2 runs (7 atoms, 4×4×4 k-mesh): 6 s and 7 s (spin-polarised) on 4 vCPUs (Intel Xeon).", "Our DFT code, r²SCAN relaxation, 2 runs (7 atoms): 9 s (4×4×4 k-mesh, 6 steps) and 10 s (7×7×7 k-mesh, 2 steps) on 4 vCPUs (Intel Xeon).", "Our DFT code, r²SCAN single point with band energies, 3 runs (7 atoms, 4×4×4 k-mesh): from 5 s (bands at 11 k-points) to 10 s (bands at 28 k-points) on 4 vCPUs (Intel Xeon), summing to 24 s.", "Our DFT code, r²SCAN+SOC single point with band energies (7 atoms, 4×4×4 k-mesh, bands at 8 k-points): 12 s on 4 vCPUs (Intel Xeon).", "Our DFT code, r²SCAN+SOC single point with band energies (7 atoms, 4×4×4 k-mesh, with a search for the band edges over many further k-points): 4 s on 16 vCPUs (Intel Xeon).", "Together these used 6.3 vCPU-minutes."]}}